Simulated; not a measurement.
{"formula": "NiSnGe", "space_group": "F-43m", "property": "Mössbauer parameters", "of": {"nucleus": "119Sn"}, "method": {"name": "r²SCAN", "program": "dft", "known_error": "In our tests its isomer shifts missed 27 measured ones by 0.12 mm/s on average, and its splittings were typically a quarter off, and too large for tin(II)."}, "notes": ["The parameters are for atoms at rest. Velocities are for the γ ray of 23.87 keV.", "The isomer shift is against CaSnO₃ or SnO₂, from the density at the nucleus by a straight line that is fitted to the measured shifts of 27 sites. How well it ranks similar crystals hasn't been tested.", "The values leave out spin–orbit coupling.", "The remaining notes are on the crystal's structure and ground state.", "r²SCAN puts grey tin, the reference for Sn, about 0.1 eV per atom too far below white tin, the metal (against the real difference in Mehl et al., arXiv:2010.07168). So a metal's formation energy can be about 0.1 eV too high for each Sn atom, as our fit to measured intermetallics also finds, with a wide scatter. That changes its energy above the hull only where elemental Sn is a competing phase."], "values": {"sites": {"Sn": {"isomer_shift_mm_per_s": 1.91, "quadrupole_splitting_mm_per_s": 0}}}, "structure": {"cell": {"a": 5.967}, "sites": [["Ni", "4a", 0, 0, 0], ["Sn", "4c", 0.25, 0.25, 0.25], ["Ge", "4d", 0.75, 0.75, 0.75]], "relaxed_in": "r²SCAN", "starting_structure": "a calculated one from the Open Quantum Materials Database"}, "ground_state": {"method": "r²SCAN", "program": "dft", "energy_above_hull_meV_per_atom": 90, "magnetic_order": "none"}, "notes_on_the_results": {"notes": ["By Löwdin's projections, Sn's valence shell holds 1.43 s and 2.54 p electrons. These counts move charge from anions to cations, so they compare only between sites with like neighbours, and to about 0.03 electron. In a few test crystals an s electron was worth about +3.6 mm/s of shift, and a p electron −0.4."]}, "run_times": {"this_property": ["r²SCAN single point with electric field gradients, 2 runs (3 atoms): 12 s (19×19×19 k-mesh) and 27 s (27×27×27 k-mesh) on 4 vCPUs (AMD EPYC).", "r²SCAN single point (3 atoms, 16×16×16 k-mesh): 13 s on 4 vCPUs (AMD EPYC).", "Together these used 3.5 vCPU-minutes."]}}